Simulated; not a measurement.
{"series": "On SnF₄(001), one Sn atom takes one NH₂ after another", "what_changes": "their number", "about": "These values are gathered from the members' own records, and the series may have further members that aren't given here. A pair of members is compared in the methods that have both. The methods disagree on it if two put it in opposite orders, each by more than any stated margin, and it's otherwise too close to tell if one is within that margin. Signs are counted likewise. A percentage is null where the mean size is within the margin. Agreement between methods doesn't show that they're right.", "quantities": [{"quantity": "the energy to take up the last ligand from its acid, in eV", "methods_and_checks": ["A model of a step in thermal atomic layer etching. Materials and reagents are varied systematically, so this pair needn't be a known or workable etch. Each value is the energy of its equation's right side less the left, so a large positive one is a very unfavourable step. What isn't in square brackets is a gas. Each gas is the one written molecule, though some would condense or form dimers, as those of Al and Ga do strongly. Plane-wave PAW DFT, with no zero-point terms. Learned potentials proposed the structures, r²SCAN+rVV10 converged them, and any other method is a single point on those. RPBE has no dispersion term, so can put a state that dispersion binds, as it does a large adsorbed molecule, far too high. This sort missed our check against the temperatures at which chlorosilanes and TiCl₄ begin to etch fluoride powders, which tests only an order. Over 17 cases, the energy of an atom's whole removal from one flat face in r²SCAN+rVV10 put 28 of 38 like pairs (74%) in the measured order, where the mark was 75% and chance gives 50%. Those cases rest on seven slabs, and no other ligand or sort of surface was tested. With two or more ligands on the atom, one search alone can miss a far lower form. "], "members": [{"member": "1", "note": "[surface] + NH₃ → [Sn with 1 NH₂] + HF.", "r²SCAN+rVV10": 0.08, "HSE06-D3(BJ)": -0.04, "rev-vdW-DF2": -0.03, "RPBE": 0.17, "ωB97M-V": 0.02}, {"member": "2", "note": "[Sn with 1 NH₂] + NH₃ → [Sn with 2 NH₂] + HF.", "r²SCAN+rVV10": 0.14, "HSE06-D3(BJ)": -0.09, "rev-vdW-DF2": -0.2, "RPBE": -0.23, "ωB97M-V": 0.09}, {"member": "3", "note": "[Sn with 2 NH₂] + NH₃ → [Sn with 3 NH₂] + HF.", "r²SCAN+rVV10": 0.15, "HSE06-D3(BJ)": -0.01, "rev-vdW-DF2": -0.01, "RPBE": 0.13, "ωB97M-V": 0.09}, {"member": "4", "note": "[Sn with 3 NH₂] + NH₃ → [Sn with 4 NH₂] + HF. With 4 NH₂, 1 NH₂ lies under the surface, and no way there was calculated. So that state's energy isn't that of binding on top.", "r²SCAN+rVV10": 0.12, "HSE06-D3(BJ)": 0.19, "rev-vdW-DF2": -0.02, "RPBE": 0.51, "ωB97M-V": 0.08}], "agreement": {"margin": 0.03, "all methods but RPBE": {"on_each_member's_sign": {"agree": 0, "disagree": 2, "too_close_to_tell": 2}, "on_each_pair's_order": {"agree": 0, "disagree": 1, "too_close_to_tell": 5}}, "all methods": {"on_each_member's_sign": {"agree": 0, "disagree": 2, "too_close_to_tell": 2}, "on_each_pair's_order": {"agree": 0, "disagree": 2, "too_close_to_tell": 4}}, "HSE06-D3(BJ) against r²SCAN+rVV10": {"on_each_member's_sign": {"agree": 1, "disagree": 2, "too_close_to_tell": 1}, "on_each_pair's_order": {"agree": 1, "disagree": 1, "too_close_to_tell": 4}, "mean_difference": -0.11, "mean_absolute_difference_as_percent_of_the_mean_size": 118.4, "mean_absolute_difference_in_changes_between_members_as_percent_of_their_mean_size": 408.7}, "rev-vdW-DF2 against r²SCAN+rVV10": {"on_each_member's_sign": {"agree": 0, "disagree": 1, "too_close_to_tell": 3}, "on_each_pair's_order": {"agree": 0, "disagree": 1, "too_close_to_tell": 5}, "mean_difference": -0.188, "mean_absolute_difference_as_percent_of_the_mean_size": 153.1, "mean_absolute_difference_in_changes_between_members_as_percent_of_their_mean_size": 308.7}, "ωB97M-V against r²SCAN+rVV10": {"on_each_member's_sign": {"agree": 3, "disagree": 0, "too_close_to_tell": 1}, "on_each_pair's_order": {"agree": 3, "disagree": 0, "too_close_to_tell": 3}, "mean_difference": -0.0525, "mean_absolute_difference_as_percent_of_the_mean_size": 42.9, "mean_absolute_difference_in_changes_between_members_as_percent_of_their_mean_size": 30.4}, "RPBE against r²SCAN+rVV10": {"on_each_member's_sign": {"agree": 3, "disagree": 1}, "on_each_pair's_order": {"agree": 1, "disagree": 2, "too_close_to_tell": 3}, "mean_difference": 0.0225, "mean_absolute_difference_as_percent_of_the_mean_size": 177.6, "mean_absolute_difference_in_changes_between_members_as_percent_of_their_mean_size": 1039.1}}}, {"quantity": "the energy for the atom to leave with its ligands, in eV", "methods_and_checks": ["A model of a step in thermal atomic layer etching. Materials and reagents are varied systematically, so this pair needn't be a known or workable etch. Each value is the energy of its equation's right side less the left, so a large positive one is a very unfavourable step. What isn't in square brackets is a gas. Each gas is the one written molecule, though some would condense or form dimers, as those of Al and Ga do strongly. Plane-wave PAW DFT, with no zero-point terms. Learned potentials proposed the structures, r²SCAN+rVV10 converged them, and any other method is a single point on those. RPBE has no dispersion term, so can put a state that dispersion binds, as it does a large adsorbed molecule, far too high. This sort missed our check against the temperatures at which chlorosilanes and TiCl₄ begin to etch fluoride powders, which tests only an order. Over 17 cases, the energy of an atom's whole removal from one flat face in r²SCAN+rVV10 put 28 of 38 like pairs (74%) in the measured order, where the mark was 75% and chance gives 50%. Those cases rest on seven slabs, and no other ligand or sort of surface was tested. With two or more ligands on the atom, one search alone can miss a far lower form. "], "members": [{"member": "1", "note": "[Sn with 1 NH₂] → [vacancy] + SnF₃(NH₂).", "r²SCAN+rVV10": 4.81, "HSE06-D3(BJ)": 4.32, "rev-vdW-DF2": 3.58, "RPBE": 1.63, "ωB97M-V": 4.54}, {"member": "2", "note": "[Sn with 2 NH₂] → [vacancy] + SnF₂(NH₂)₂.", "r²SCAN+rVV10": 5.15, "HSE06-D3(BJ)": 4.78, "rev-vdW-DF2": 4.2, "RPBE": 2.33, "ωB97M-V": 4.86}, {"member": "3", "note": "[Sn with 3 NH₂] → [vacancy] + SnF(NH₂)₃.", "r²SCAN+rVV10": 5.67, "HSE06-D3(BJ)": 5.38, "rev-vdW-DF2": 4.84, "RPBE": 2.87, "ωB97M-V": 5.38}, {"member": "4", "note": "[Sn with 4 NH₂] → [vacancy] + Sn(NH₂)₄. With 4 NH₂, 1 NH₂ lies under the surface, and no way there was calculated. So that state's energy isn't that of binding on top.", "r²SCAN+rVV10": 6.35, "HSE06-D3(BJ)": 5.91, "rev-vdW-DF2": 5.62, "RPBE": 3.18, "ωB97M-V": 6.06}], "agreement": {"margin": 0.03, "all methods but RPBE": {"on_each_member's_sign": {"agree": 4, "disagree": 0}, "on_each_pair's_order": {"agree": 6, "disagree": 0}}, "all methods": {"on_each_member's_sign": {"agree": 4, "disagree": 0}, "on_each_pair's_order": {"agree": 6, "disagree": 0}}, "HSE06-D3(BJ) against r²SCAN+rVV10": {"on_each_member's_sign": {"agree": 4, "disagree": 0}, "on_each_pair's_order": {"agree": 6, "disagree": 0}, "mean_difference": -0.397, "mean_absolute_difference_as_percent_of_the_mean_size": 7.2, "mean_absolute_difference_in_changes_between_members_as_percent_of_their_mean_size": 13.0}, "rev-vdW-DF2 against r²SCAN+rVV10": {"on_each_member's_sign": {"agree": 4, "disagree": 0}, "on_each_pair's_order": {"agree": 6, "disagree": 0}, "mean_difference": -0.935, "mean_absolute_difference_as_percent_of_the_mean_size": 17.0, "mean_absolute_difference_in_changes_between_members_as_percent_of_their_mean_size": 31.5}, "ωB97M-V against r²SCAN+rVV10": {"on_each_member's_sign": {"agree": 4, "disagree": 0}, "on_each_pair's_order": {"agree": 6, "disagree": 0}, "mean_difference": -0.285, "mean_absolute_difference_as_percent_of_the_mean_size": 5.2, "mean_absolute_difference_in_changes_between_members_as_percent_of_their_mean_size": 1.2}, "RPBE against r²SCAN+rVV10": {"on_each_member's_sign": {"agree": 4, "disagree": 0}, "on_each_pair's_order": {"agree": 6, "disagree": 0}, "mean_difference": -2.99, "mean_absolute_difference_as_percent_of_the_mean_size": 54.5, "mean_absolute_difference_in_changes_between_members_as_percent_of_their_mean_size": 29.0}}}, {"quantity": "the energy of the whole removal from this site, in eV", "methods_and_checks": ["A model of a step in thermal atomic layer etching. Materials and reagents are varied systematically, so this pair needn't be a known or workable etch. Each value is the energy of its equation's right side less the left, so a large positive one is a very unfavourable step. What isn't in square brackets is a gas. Each gas is the one written molecule, though some would condense or form dimers, as those of Al and Ga do strongly. Plane-wave PAW DFT, with no zero-point terms. Learned potentials proposed the structures, r²SCAN+rVV10 converged them, and any other method is a single point on those. RPBE has no dispersion term, so can put a state that dispersion binds, as it does a large adsorbed molecule, far too high. This sort missed our check against the temperatures at which chlorosilanes and TiCl₄ begin to etch fluoride powders, which tests only an order. Over 17 cases, the energy of an atom's whole removal from one flat face in r²SCAN+rVV10 put 28 of 38 like pairs (74%) in the measured order, where the mark was 75% and chance gives 50%. Those cases rest on seven slabs, and no other ligand or sort of surface was tested. With two or more ligands on the atom, one search alone can miss a far lower form. "], "members": [{"member": "1", "note": "[surface] + NH₃ → [vacancy] + SnF₃(NH₂) + HF.", "r²SCAN+rVV10": 4.89, "HSE06-D3(BJ)": 4.27, "rev-vdW-DF2": 3.55, "RPBE": 1.79, "ωB97M-V": 4.56}, {"member": "2", "note": "[surface] + 2 NH₃ → [vacancy] + SnF₂(NH₂)₂ + 2 HF.", "r²SCAN+rVV10": 5.37, "HSE06-D3(BJ)": 4.65, "rev-vdW-DF2": 3.97, "RPBE": 2.27, "ωB97M-V": 4.97}, {"member": "3", "note": "[surface] + 3 NH₃ → [vacancy] + SnF(NH₂)₃ + 3 HF.", "r²SCAN+rVV10": 6.04, "HSE06-D3(BJ)": 5.23, "rev-vdW-DF2": 4.59, "RPBE": 2.94, "ωB97M-V": 5.57}, {"member": "4", "note": "[surface] + 4 NH₃ → [vacancy] + Sn(NH₂)₄ + 4 HF.", "r²SCAN+rVV10": 6.84, "HSE06-D3(BJ)": 5.95, "rev-vdW-DF2": 5.36, "RPBE": 3.76, "ωB97M-V": 6.33}], "agreement": {"margin": 0.03, "all methods but RPBE": {"on_each_member's_sign": {"agree": 4, "disagree": 0}, "on_each_pair's_order": {"agree": 6, "disagree": 0}}, "all methods": {"on_each_member's_sign": {"agree": 4, "disagree": 0}, "on_each_pair's_order": {"agree": 6, "disagree": 0}}, "HSE06-D3(BJ) against r²SCAN+rVV10": {"on_each_member's_sign": {"agree": 4, "disagree": 0}, "on_each_pair's_order": {"agree": 6, "disagree": 0}, "mean_difference": -0.76, "mean_absolute_difference_as_percent_of_the_mean_size": 13.1, "mean_absolute_difference_in_changes_between_members_as_percent_of_their_mean_size": 13.8}, "rev-vdW-DF2 against r²SCAN+rVV10": {"on_each_member's_sign": {"agree": 4, "disagree": 0}, "on_each_pair's_order": {"agree": 6, "disagree": 0}, "mean_difference": -1.42, "mean_absolute_difference_as_percent_of_the_mean_size": 24.5, "mean_absolute_difference_in_changes_between_members_as_percent_of_their_mean_size": 7.2}, "ωB97M-V against r²SCAN+rVV10": {"on_each_member's_sign": {"agree": 4, "disagree": 0}, "on_each_pair's_order": {"agree": 6, "disagree": 0}, "mean_difference": -0.427, "mean_absolute_difference_as_percent_of_the_mean_size": 7.4, "mean_absolute_difference_in_changes_between_members_as_percent_of_their_mean_size": 9.4}, "RPBE against r²SCAN+rVV10": {"on_each_member's_sign": {"agree": 4, "disagree": 0}, "on_each_pair's_order": {"agree": 6, "disagree": 0}, "mean_difference": -3.09, "mean_absolute_difference_as_percent_of_the_mean_size": 53.5, "mean_absolute_difference_in_changes_between_members_as_percent_of_their_mean_size": 0.9}}}, {"quantity": "the energy of the whole removal from the bulk crystal, in eV", "methods_and_checks": ["A model of a step in thermal atomic layer etching. Materials and reagents are varied systematically, so this pair needn't be a known or workable etch. Each value is the energy of its equation's right side less the left, so a large positive one is a very unfavourable step. What isn't in square brackets is a gas. Each gas is the one written molecule, though some would condense or form dimers, as those of Al and Ga do strongly. Plane-wave PAW DFT, with no zero-point terms. Learned potentials proposed the structures, r²SCAN+rVV10 converged them, and any other method is a single point on those. RPBE has no dispersion term, so can put a state that dispersion binds, as it does a large adsorbed molecule, far too high. This sort missed our check against the temperatures at which chlorosilanes and TiCl₄ begin to etch fluoride powders, which tests only an order. Over 17 cases, the energy of an atom's whole removal from one flat face in r²SCAN+rVV10 put 28 of 38 like pairs (74%) in the measured order, where the mark was 75% and chance gives 50%. Those cases rest on seven slabs, and no other ligand or sort of surface was tested. With two or more ligands on the atom, one search alone can miss a far lower form. "], "members": [{"member": "1", "note": "[Sn's share of the crystal] + NH₃ → SnF₃(NH₂) + HF.", "r²SCAN+rVV10": 2.46, "HSE06-D3(BJ)": 1.97, "rev-vdW-DF2": 1.74, "RPBE": 0.62, "ωB97M-V": 2.22}, {"member": "2", "note": "[Sn's share of the crystal] + 2 NH₃ → SnF₂(NH₂)₂ + 2 HF.", "r²SCAN+rVV10": 2.93, "HSE06-D3(BJ)": 2.35, "rev-vdW-DF2": 2.16, "RPBE": 1.09, "ωB97M-V": 2.63}, {"member": "3", "note": "[Sn's share of the crystal] + 3 NH₃ → SnF(NH₂)₃ + 3 HF.", "r²SCAN+rVV10": 3.61, "HSE06-D3(BJ)": 2.93, "rev-vdW-DF2": 2.78, "RPBE": 1.76, "ωB97M-V": 3.24}, {"member": "4", "note": "[Sn's share of the crystal] + 4 NH₃ → Sn(NH₂)₄ + 4 HF.", "r²SCAN+rVV10": 4.41, "HSE06-D3(BJ)": 3.65, "rev-vdW-DF2": 3.54, "RPBE": 2.58, "ωB97M-V": 3.99}], "agreement": {"margin": 0.03, "all methods but RPBE": {"on_each_member's_sign": {"agree": 4, "disagree": 0}, "on_each_pair's_order": {"agree": 6, "disagree": 0}}, "all methods": {"on_each_member's_sign": {"agree": 4, "disagree": 0}, "on_each_pair's_order": {"agree": 6, "disagree": 0}}, "HSE06-D3(BJ) against r²SCAN+rVV10": {"on_each_member's_sign": {"agree": 4, "disagree": 0}, "on_each_pair's_order": {"agree": 6, "disagree": 0}, "mean_difference": -0.627, "mean_absolute_difference_as_percent_of_the_mean_size": 18.7, "mean_absolute_difference_in_changes_between_members_as_percent_of_their_mean_size": 13.9}, "rev-vdW-DF2 against r²SCAN+rVV10": {"on_each_member's_sign": {"agree": 4, "disagree": 0}, "on_each_pair's_order": {"agree": 6, "disagree": 0}, "mean_difference": -0.798, "mean_absolute_difference_as_percent_of_the_mean_size": 23.8, "mean_absolute_difference_in_changes_between_members_as_percent_of_their_mean_size": 7.8}, "ωB97M-V against r²SCAN+rVV10": {"on_each_member's_sign": {"agree": 4, "disagree": 0}, "on_each_pair's_order": {"agree": 6, "disagree": 0}, "mean_difference": -0.332, "mean_absolute_difference_as_percent_of_the_mean_size": 9.9, "mean_absolute_difference_in_changes_between_members_as_percent_of_their_mean_size": 9.3}, "RPBE against r²SCAN+rVV10": {"on_each_member's_sign": {"agree": 4, "disagree": 0}, "on_each_pair's_order": {"agree": 6, "disagree": 0}, "mean_difference": -1.84, "mean_absolute_difference_as_percent_of_the_mean_size": 54.9, "mean_absolute_difference_in_changes_between_members_as_percent_of_their_mean_size": 0.9}}}]}